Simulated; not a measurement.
{"formula": "Sc4Ir7Si6", "space_group": "Im-3m", "property": "orbital make-up of the electronic states", "method": {"name": "r²SCAN, with Löwdin's projections of the states", "program": "our DFT code", "known_error": "In our tests on 61 crystals, our DFT code and VASP agreed within 0.05 eV on a centre and 1 point on a share nine times in ten, but another choice of orbitals often changes a share by 10 to 60% of itself, and typically moves a centre by 0.1 eV, or by 0.3 for an early metal's d and 0.7 for a metal's p."}, "notes": ["Our DFT code projects the states on free atoms' orbitals, made orthogonal by Löwdin's method, and our own script averages over energy, so counts and shares are approximate.", "A shell's centre is the mean energy of the middle 80% of its filled states, over all its element's atoms, and its marks are the means around their 10% and 90% points. Its count includes its share of the bonds, so a formally empty shell has one too.", "Energies are from the Fermi level, and states are counted down to −12 eV, or −17 for Sc 3d and Si 3p. A shell may have gaps between its marks, so its centre is a mean and needn't be a level. Weight in a distant band can pull a mark far out, and the centre too.", "Densities of states are of both spins, and are converged to about 5%, except beside narrow peaks and in dips. Those at the Fermi level are averaged over about 0.1 eV, so beside a steep edge they take in its tail.", "The rest of the states lies in shells that aren't named, such as most elements' outer s, or in no orbital, as between the atoms. Most metals' empty p shells aren't projected on, so their neighbours' counts and shares take in part of that weight.", "The d shell of Sc is wide enough to take in part of the neighbours' states, so its weight in the filled states and at the Fermi level can be too high.", "These states are calculated without spin–orbit coupling, which would split Ir 5d."], "structure": {"cell": {"a": 8.023}, "sites": [["Sc", "8c", 0.25, 0.25, 0.25], ["Ir", "2a", 0, 0, 0], ["Ir", "12d", 0.25, 0, 0.5], ["Si", "12e", 0.3181, 0, 0]], "relaxed_in": "r²SCAN", "starting_structure": "a calculated one from the Materials Project"}, "values": {"filled_shells": {"Sc 3d": {"electrons_per_atom": 1.8, "centre_eV": -2.92, "lower_mark_eV": -6.8, "upper_mark_eV": -0.6}, "Ir 5d": {"electrons_per_atom": 8.1, "centre_eV": -3.24, "lower_mark_eV": -5.9, "upper_mark_eV": -1.0}, "Si 3p": {"electrons_per_atom": 2.9, "centre_eV": -3.92, "lower_mark_eV": -7.0, "upper_mark_eV": -1.0}}, "states_at_the_fermi_level_per_eV_per_atom": 0.37, "mean_states_per_eV_per_atom_in_ranges_from_the_fermi_level": {"−1.5 to 0 eV": 0.66, "−0.3 to 0 eV": 0.49, "0 to 0.3 eV": 0.35, "0 to 1.5 eV": 0.19}, "shares_at_the_fermi_level_percent": {"Ir 5d": 45, "Sc 3d": 28, "Si 3p": 13, "the rest": 14}, "states_at_the_fermi_level_per_eV_per_atom_of_its_element": {"Sc 3d": 0.44, "Ir 5d": 0.41, "Si 3p": 0.14}}, "ground_state": {"method": "r²SCAN", "program": "our DFT code", "energy_above_hull_meV_per_atom": 0, "magnetic_order": "none"}, "notes_on_the_results": {"notes": ["Within 1.5 eV of the Fermi level the density of states, per eV and atom and averaged over about 0.1 eV, is highest (1.20) at −1.10 eV. It stays above half of that from −2.03 to −0.88 eV. Unaveraged, it is under 0.002, as in a gap or a very light band, from about +0.53 to +0.88 eV."]}, "run_times": {"this_property": ["Our DFT code, r²SCAN single point with density of states (17 atoms, 6×6×6 k-mesh, 12×12×12 k-mesh for the density of states): 15 s on 16 vCPUs (AMD EPYC)."]}}